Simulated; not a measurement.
{"formula": "K2CuSnCl5", "space_group": "Cmc2_1", "property": "electric field gradients and quadrupole couplings", "method": {"name": "r²SCAN+rVV10", "program": "dft", "known_error": "In our tests on 74 crystals, 83 quadrupole couplings of various elements lay typically 10% from the measured ones, and within 25% four times in five, though small ones can be far off."}, "notes": ["The gradients are for atoms at rest. Vzz is the tensor's principal value of largest size. A coupling is the size of eQVzz/h, for the isotope's tabulated quadrupole moment Q (Stone, IAEA, INDC(NDS)-0833, 2021). A site's number counts its element's sites in the structure's order.", "Spin–orbit coupling is left out, which can move the gradients at and beside Sn. In our tests it moved some heavy elements' by next to nothing, and Bi's in Bi₂Se₃ by over half.", "The remaining notes are on the crystal's structure and ground state.", "r²SCAN binds monovalent Cu in halides too weakly against divalent Cu and the metal, by 0.3 to 0.5 eV for each Cu atom in our tests against measurement. So it makes the real CuCl, CuBr and CuI unstable, and halides with less Cu too stable.", "r²SCAN+rVV10 puts Cu's and Ag's filled d levels too high, so such a compound's gap is typically 1 to 2 eV too narrow, and can close.", "With spin–orbit coupling a gap in r²SCAN+rVV10 is usually too narrow, so it needn't be nearer the real one than the gap without."], "caution": "The crystal's structure or ground state is in some doubt; see the notes after the results.", "structure": {"cell": {"a": 4.046, "b": 17.84, "c": 12.711}, "sites": [["K", "4a", 0, 0.1311, 0], ["K", "4a", 0, 0.1048, 0.3855], ["Cu", "4a", 0, 0.4794, 0.1977], ["Sn", "4a", 0, 0.1938, 0.7083], ["Cl", "4a", 0, 0.0188, 0.6174], ["Cl", "4a", 0, 0.3073, 0.055], ["Cl", "4a", 0, 0.2756, 0.3589], ["Cl", "4a", 0, 0.3392, 0.6896], ["Cl", "4a", 0, 0.5248, 0.8735]], "relaxed_in": "r²SCAN+rVV10", "starting_structure": "a calculated one from the Alexandria database"}, "values": {"sites": {"K1": {"Vzz_1e21_V_per_m2": -0.89, "asymmetry": 0.71, "isotope": "39K", "quadrupole_coupling_size_MHz": 1.3, "highest_NQR_line_MHz": 0.701}, "K2": {"Vzz_1e21_V_per_m2": -1.91, "asymmetry": 0.1, "isotope": "39K", "quadrupole_coupling_size_MHz": 2.78, "highest_NQR_line_MHz": 1.39}, "Cu": {"Vzz_1e21_V_per_m2": 11.5, "asymmetry": 0.05, "Vzz_axis": "along b", "isotope": "63Cu", "quadrupole_coupling_size_MHz": 61.2, "highest_NQR_line_MHz": 30.6}, "Sn": {"Vzz_1e21_V_per_m2": -7.81, "asymmetry": 0.23}, "Cl1": {"Vzz_1e21_V_per_m2": 9.99, "asymmetry": 0.21, "isotope": "35Cl", "quadrupole_coupling_size_MHz": 19.7, "highest_NQR_line_MHz": 9.94}, "Cl2": {"Vzz_1e21_V_per_m2": -6.66, "asymmetry": 0.11, "isotope": "35Cl", "quadrupole_coupling_size_MHz": 13.2, "highest_NQR_line_MHz": 6.59}, "Cl3": {"Vzz_1e21_V_per_m2": -5.95, "asymmetry": 0.11, "isotope": "35Cl", "quadrupole_coupling_size_MHz": 11.7, "highest_NQR_line_MHz": 5.89}, "Cl4": {"Vzz_1e21_V_per_m2": 10.9, "asymmetry": 0.21, "isotope": "35Cl", "quadrupole_coupling_size_MHz": 21.5, "highest_NQR_line_MHz": 10.8}, "Cl5": {"Vzz_1e21_V_per_m2": 7.91, "asymmetry": 0.23, "isotope": "35Cl", "quadrupole_coupling_size_MHz": 15.6, "highest_NQR_line_MHz": 7.88}}}, "ground_state": {"method": "r²SCAN+rVV10", "program": "dft", "energy_above_hull_meV_per_atom": 48, "magnetic_order": "none"}, "notes_on_the_results": {"notes": ["Among the atoms of Cu, Vzz lies along 2 different directions.", "By Löwdin's projections, Cu's d orbitals hold 9.86 electrons, and dxy + dx²−y² − (dxz + dyz)/2 − dz² is +0.02, with z along the axis of Vzz. These counts move charge from anions to cations, so they compare only between sites with like neighbours, and to about 0.03 electron. A positive imbalance makes Vzz more positive, but uneven p orbitals, which aren't counted, often outweigh it.", "The remaining notes are on the crystal's structure and ground state.", "The crystal's relaxation moved far from the starting structure."]}, "run_times": {"this_property": ["r²SCAN+rVV10 single point with electric field gradients (18 atoms, 120 k-points): 13 s on 16 vCPUs (AMD EPYC).", "r²SCAN+rVV10 single point (18 atoms, 120 k-points): 14 s on 16 vCPUs (AMD EPYC).", "Together these used 7.2 vCPU-minutes."]}}